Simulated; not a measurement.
{"formula": "Cs3Mn2O4", "space_group": "P2_1/c", "property": "relaxed structure and formation energy", "method": {"name": "r²SCAN+U (U = 1.7 eV on Mn)", "program": "dft", "known_error": "On oxides and halides with a U in our tests, it missed measured formation enthalpies by 0.03 eV per atom and volumes by 1% on average. Its competing phases and elements may have used any of our builds. Put on one zero, their energies agreed within 0.13 meV per atom in nine of ten, but about one magnetic run in fifty ended in another state."}, "notes": ["The hull is built from a list of measured and predicted phases of these elements, in the same method. Most of those were relaxed by a learned potential and then loosely by DFT, which in a few left the potential's cell as it was.", "The energies of the metals with a U, and of O₂, F₂ and Cl₂, each have a shift that is fitted to measured formation enthalpies.", "A label such as Cs1 counts that element's sites, in the structure's order.", "The formation energy is relative to bcc Cs, Mn's fitted energy and O₂'s fitted energy.", "Our list of phases has no other structure of this formula, so none was compared.", "In our tests on oxides, the gap in r²SCAN with a U missed measured ones by 0.5 eV on average, and was about as often too wide as too narrow.", "r²SCAN+U can choose the wrong magnetic order, or give one to a crystal that really has none."], "caution": "Some of these results are doubtful; see the notes after them.", "values": {"formation_energy_eV_per_atom": -1.747, "energy_above_hull_meV_per_atom": 0, "band_gap_eV": 1.59, "gap_is_direct": true, "least_direct_gap_eV": 1.59, "density_g_per_cm3": 4.89, "volume_Å3_per_atom": 21.59, "magnetic_order": "antiferromagnetic", "kind_of_order_is_decided_in_this_method": false, "net_moment_μB_per_formula_unit": 0.0, "dimensions_of_bonding": 3, "is_polar": false, "nearest_neighbours_Å": {"Mn–O": 1.88, "Cs–O": 2.88}, "neighbours": {"Cs1": "4 O at 2.88 to 3.00 Å [CsO₄, with angles of 94 to 122°; 2 more O at 3.55 to 3.65 Å]", "Cs2": "7 O at 3.04 to 3.60 Å and 2 Mn at 3.49 and 3.57 Å", "Cs3": "6 O (5 at 2.99 to 3.18 and 1 at 3.83 Å), 2 Mn at 3.58 and 3.65 Å and 4 Cs at 3.75 to 3.84 Å [2 more O at 4.14 to 4.23 Å]", "Cs4": "5 O at 2.91 to 3.29 Å [1 more O at 3.61 Å]", "Cs5": "6 O at 2.89 to 3.44 Å and 1 Mn at 3.45 Å [1 more O at 3.78 Å]", "Cs6": "6 O at 2.99 to 3.42 Å", "Mn1 and Mn4": "4 O at 2.01 to 2.08 Å [MnO₄, with angles of 85 to 142°]", "Mn2 and Mn3": "4 O at 1.88 to 1.92 Å [MnO₄, with angles of 92 to 140°]", "O1": "2 Mn at 1.91 and 2.01 Å (91° apart) and 5 Cs (3 at 2.88 to 3.11 and 2 at 3.60 to 3.61 Å)", "O2 and O7": "2 Mn at 1.88 to 2.08 Å (89° apart) and 5 Cs at 2.89 to 3.83 Å", "O3, O4, O5, O6 and O8": "2 Mn at 1.89 to 2.08 Å (90 to 91° apart) and 4 Cs at 2.91 to 3.42 Å"}, "shortest_distances_of_other_pairs_Å": {"Mn–Mn": 2.78, "Cs–Mn": 3.42}, "lowest_mixture_of_other_formulas": [{"formula": "Cs4Mn3O6", "space_group": "P2/c", "share_of_atoms": 0.963, "formation_energy_eV_per_atom": -1.807, "structure_is_from": "the Materials Project"}, {"formula": "Cs", "share_of_atoms": 0.037}], "energy_above_that_mixture_meV_per_atom": -7}, "measured": ["Measured at 298 K: a = 12.763 Å, b = 10.823 Å, c = 12.803 Å and β = 118.39° (Nuss et al., Journal of the American Chemical Society, 2012; COD 4118265). The relaxed volume is 0.1% smaller. In the measured cell, the relaxed fractional coordinates put every atom within 0.11 Å of its measured place.", "Measured: volume 21.61 Å³/atom (298 K, diffraction)."], "structure": {"cell": {"a": 12.795, "b": 10.864, "c": 12.758, "beta": 118.77}, "sites": [["Cs", "4e", 0.0069, 0.141, 0.1044], ["Cs", "4e", 0.0914, 0.021, 0.6743], ["Cs", "4e", 0.1363, 0.6724, 0.729], ["Cs", "4e", 0.3416, 0.1603, 0.2673], ["Cs", "4e", 0.4376, 0.0018, 0.8297], ["Cs", "4e", 0.4765, 0.6627, 0.8929], ["Mn", "4e", 0.2007, 0.2424, 0.4508], ["Mn", "4e", 0.2452, 0.5066, 0.0043], ["Mn", "4e", 0.2579, 0.0077, 0.9855], ["Mn", "4e", 0.2979, 0.7432, 0.5444], ["O", "4e", 0.1217, 0.1014, 0.961], ["O", "4e", 0.1474, 0.6453, 0.9777], ["O", "4e", 0.1507, 0.0817, 0.3593], ["O", "4e", 0.2838, 0.6284, 0.4079], ["O", "4e", 0.2883, 0.1355, 0.6016], ["O", "4e", 0.289, 0.5861, 0.6247], ["O", "4e", 0.3223, 0.1406, 0.9391], ["O", "4e", 0.3915, 0.5976, 0.0782]], "relaxed_in": "r²SCAN+U (U = 1.7 eV on Mn)", "before_relaxation": {"source": "a measured one from the Crystallography Open Database", "space_group": "P2_1/c", "cell": {"a": 12.763, "b": 10.823, "c": 12.803, "beta": 118.39}, "sites": [["Cs", "4e", 0.0107, 0.1419, 0.1058], ["Cs", "4e", 0.0905, 0.0196, 0.6746], ["Cs", "4e", 0.1356, 0.6723, 0.7275], ["Cs", "4e", 0.3449, 0.159, 0.2702], ["Cs", "4e", 0.4373, 0.0023, 0.8302], ["Cs", "4e", 0.4754, 0.6632, 0.8914], ["Mn", "4e", 0.2048, 0.2429, 0.4547], ["Mn", "4e", 0.2446, 0.5061, 0.0054], ["Mn", "4e", 0.2578, 0.0072, 0.9861], ["Mn", "4e", 0.2939, 0.7435, 0.5416], ["O", "4e", 0.1196, 0.1004, 0.9562], ["O", "4e", 0.1449, 0.6437, 0.9788], ["O", "4e", 0.154, 0.0835, 0.3601], ["O", "4e", 0.2817, 0.6291, 0.4064], ["O", "4e", 0.2845, 0.1346, 0.604], ["O", "4e", 0.2891, 0.587, 0.6249], ["O", "4e", 0.3289, 0.1408, 0.9479], ["O", "4e", 0.3903, 0.5973, 0.0774]]}}, "notes_on_the_results": {"notes": ["DFT reaches this structure both by itself and after a learned potential has taken the relaxation's first steps. No distortion of lower symmetry was looked for, except any that an order of spins or orbitals brings, so the crystal may be unstable against one.", "Through its 4 O, each Mn shares edges with 2 Mn. That count leaves out Cs.", "The relaxed crystal is itself among the listed phases, and the Materials Project or the COD lists a sample in its space group.", "The magnetic order is undecided, since the lowest states are too close to rank with confidence.", "The gap depends on the order: in r²SCAN+U and on the same k-points, another state, with a net moment of 0.5 μB per formula unit, has a gap that is 0.06 eV narrower.", "Occupations of the d shells' natural orbitals, out of 1 for each spin, with U = 1.7 eV on Mn: Mn1, majority 1.00, 0.99, 0.98 × 2, 0.95 and minority 0.12, 0.11, 0.07, 0.06, 0.05; Mn2, majority 0.99 × 2, 0.98, 0.97, 0.48 and minority 0.26, 0.15, 0.14, 0.12, 0.09; Mn3, majority 0.99 × 2, 0.98, 0.97, 0.48 and minority 0.26, 0.15, 0.14, 0.12, 0.09; Mn4, majority 1.00, 0.99 × 2, 0.98, 0.94 and minority 0.12, 0.10, 0.07, 0.06, 0.05.", "The electrons with a U may settle in several states, and this is the lowest that a search found in this cell.", "The band gap is direct, at the zone-boundary point k = (0.5, 0, −0.5). The conduction bands are as low at the zone-boundary point k = (0.5, 0.5, −0.5), to within 0.01 eV. Here k is in the reciprocal axes of the conventional cell."]}, "run_times": {"relaxation_and_ground_state": ["The learned potential PET-OMat, first guess at the structure, which DFT may not use (72 atoms): 23 s on 4 vCPUs (AMD EPYC).", "r²SCAN+U single point, 73 runs (spin-polarised): from 18 s (72 atoms, 6 k-points) to 3.9 min (72 atoms, 36 k-points) on 16 vCPUs, summing to 58 min.", "r²SCAN+U search for the lowest filling of the orbitals, 3 runs (72 atoms, 4 k-points, spin-polarised, light settings): 56 s to 6.5 min each on 16 vCPUs, summing to 14 min.", "r²SCAN+U relaxation, 5 runs (72 atoms, 6 k-points, spin-polarised): from 59 s to 90 s (both of those: 8 steps) on 16 vCPUs (AMD EPYC), summing to 5.9 min.", "r²SCAN+U single point with band energies, 2 runs (72 atoms, 36 k-points, spin-polarised): 2.6 min (bands at 14 k-points) and 5.2 min (bands at 37 k-points) on 16 vCPUs.", "Together these used 23 vCPU-hours."]}}